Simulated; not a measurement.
{"formula": "C26H24CoN2O12", "space_group": "P-1", "property": "relaxed structure and formation energy", "method": {"name": "r²SCAN+rVV10", "program": "dft", "known_error": "On molecular and organic crystals with hydrogen in our tests, none with a Hubbard U, it put 14 formation energies 0.1 eV per atom below their measured enthalpies, and made volumes 5% too small, on average. Its competing phases and elements may have used one too. Put on one zero, their energies agreed within 0.13 meV per atom in nine of ten, but about one magnetic run in fifty ended in another state."}, "notes": ["The hull is built from a list of measured and predicted phases of these elements, in the same method. Most of those were relaxed by a learned potential and then loosely by DFT, which in a few left the potential's cell as it was.", "In our tests the cohesive energies of 22 transition metals missed by 0.4 eV per atom on average, and a compound carries its elements' errors in proportion.", "The formation energy leaves out zero-point energy, which matters with so much hydrogen.", "An organic compound can lie far above the hull and still keep, since its bonds change only over high barriers.", "The groups are judged by their atoms' distances, and leave out bonds to metals.", "A label such as H1 counts that element's sites, in the structure's order.", "The formation energy is relative to N₂ molecules, H₂ molecules, ferromagnetic fcc Co (lower in r²SCAN+rVV10 than its usual form), graphite and O₂ molecules.", "Our list of phases has no other structure of this formula, so none was compared.", "Without a U, the gap in r²SCAN+rVV10 of a compound with moments on an open d shell can be several times too narrow.", "r²SCAN+rVV10 can choose the wrong magnetic order, or give one to a crystal that really has none."], "caution": "Some of these results are doubtful; see the notes after them.", "structure": {"cell": {"a": 6.699, "b": 8.358, "c": 11.18, "alpha": 86.4, "beta": 90.3, "gamma": 83.95}, "sites": [["N", "2i", 0.0943, 0.8009, 0.8995], ["H", "2i", 0.077, 0.5419, 0.1763], ["H", "2i", 0.1341, 0.3267, 0.036], ["H", "2i", 0.1993, 0.7792, 0.2162], ["H", "2i", 0.2025, 0.0362, 0.6198], ["H", "2i", 0.2457, 0.6114, 0.5004], ["H", "2i", 0.3045, 0.8594, 0.3592], ["H", "2i", 0.2917, 0.4088, 0.3502], ["H", "2i", 0.3329, 0.9071, 0.8242], ["H", "2i", 0.3071, 0.0493, 0.1381], ["H", "2i", 0.3462, 0.094, 0], ["H", "2i", 0.4052, 0.706, 0.6747], ["H", "2i", 0.4349, 0.7471, 0.2101], ["Co", "1a", 0, 0, 0], ["C", "2i", 0.0137, 0.3251, 0.1004], ["C", "2i", 0.0202, 0.5539, 0.8212], ["C", "2i", 0.1712, 0.5619, 0.736], ["C", "2i", 0.1892, 0.2133, 0.8087], ["C", "2i", 0.1935, 0.2756, 0.68], ["C", "2i", 0.2056, 0.4394, 0.6474], ["C", "2i", 0.2121, 0.1623, 0.5941], ["C", "2i", 0.2413, 0.485, 0.5277], ["C", "2i", 0.2431, 0.8069, 0.8203], ["C", "2i", 0.2507, 0.2089, 0.4752], ["C", "2i", 0.2649, 0.3713, 0.4426], ["C", "2i", 0.2846, 0.0871, 0.3844], ["C", "2i", 0.2841, 0.693, 0.7368], ["O", "2i", 0.037, 0.1457, 0.8438], ["O", "2i", 0.278, 0.9374, 0.4266], ["O", "2i", 0.2929, 0.0143, 0.0567], ["O", "2i", 0.3196, 0.737, 0.2632], ["O", "2i", 0.3197, 0.1259, 0.2793], ["O", "2i", 0.3419, 0.2251, 0.8715]], "relaxed_in": "r²SCAN+rVV10", "before_relaxation": {"source": "a measured one from the Crystallography Open Database", "space_group": "P-1", "cell": {"a": 6.892, "b": 8.469, "c": 11.306, "alpha": 86.96, "beta": 88.69, "gamma": 85.4}, "sites": [["N", "2i", 0.0943, 0.7992, 0.8993], ["H", "2i", 0.0571, 0.5322, 0.1753], ["H", "2i", 0.115, 0.3324, 0.0481], ["H", "2i", 0.2018, 0.7746, 0.2296], ["H", "2i", 0.2088, 0.0559, 0.6189], ["H", "2i", 0.2433, 0.5877, 0.5091], ["H", "2i", 0.2742, 0.8818, 0.3735], ["H", "2i", 0.2796, 0.3998, 0.3672], ["H", "2i", 0.3218, 0.8889, 0.8212], ["H", "2i", 0.3254, 0.0437, 0.1212], ["H", "2i", 0.3277, 0.0859, 0.0064], ["H", "2i", 0.389, 0.6943, 0.6884], ["H", "2i", 0.3949, 0.7419, 0.2244], ["Co", "1a", 0, 0, 0], ["C", "2i", 0.0119, 0.3266, 0.1023], ["C", "2i", 0.0215, 0.5522, 0.8214], ["C", "2i", 0.1743, 0.5582, 0.7394], ["C", "2i", 0.1935, 0.2128, 0.8099], ["C", "2i", 0.2008, 0.2736, 0.6829], ["C", "2i", 0.2069, 0.4345, 0.6498], ["C", "2i", 0.2185, 0.1625, 0.5973], ["C", "2i", 0.2375, 0.4809, 0.5313], ["C", "2i", 0.2436, 0.8044, 0.8216], ["C", "2i", 0.2509, 0.2093, 0.4783], ["C", "2i", 0.2592, 0.3681, 0.4462], ["C", "2i", 0.278, 0.089, 0.3861], ["C", "2i", 0.2848, 0.6864, 0.7415], ["O", "2i", 0.0431, 0.1465, 0.8467], ["O", "2i", 0.2705, 0.9415, 0.4285], ["O", "2i", 0.2868, 0.0156, 0.0552], ["O", "2i", 0.3077, 0.7397, 0.2623], ["O", "2i", 0.3132, 0.1249, 0.2829], ["O", "2i", 0.3404, 0.2255, 0.8699]]}}, "values": {"formation_energy_eV_per_atom": -0.445, "energy_above_hull_meV_per_atom": 161, "cohesive_energy_eV_per_atom": 5.14, "band_gap_eV": 1.56, "gap_is_direct": true, "least_direct_gap_eV": 1.56, "density_g_per_cm3": 1.65, "volume_Å3_per_atom": 9.56, "magnetic_order": "ferromagnetic", "kind_of_order_is_decided_in_this_method": false, "net_moment_μB_per_formula_unit": 3.0, "covalent_groups_of_non_metals_per_formula_unit": {"C13H8NO4": 2, "H2O": 4}, "dimensions_of_bonding": 1, "is_polar": false, "nearest_neighbours_Å": {"H–O": 0.98, "H–C": 1.08, "C–O": 1.23, "N–C": 1.34, "C–C": 1.38, "Co–O": 2.08}, "neighbours": {"N": "2 C at 1.34 Å (118° apart) and 1 Co at 2.11 Å", "H1, H2, H4, H5, H7, H8 and H11": "1 C at 1.08 Å", "H3 and H12": "1 O at 0.98 Å, facing 1 O at 1.75 to 1.78 Å (O–H···O 170 to 173°)", "H6, H9 and H10": "1 O at 0.98 to 1.03 Å, facing 1 O at 1.52 to 1.75 Å (O–H···O 155 to 175°)", "Co": "4 O (2 at 2.08 and 2 at 2.10 Å) and 2 N at 2.11 Å [CoO₄N₂ octahedron, angles 87 to 93°]", "C1 and C9": "1 H at 1.08 Å, 1 N at 1.34 Å and 1 C at 1.38 Å (N–C–C 123°)", "C2, C7, C8, C11 and C13": "1 H at 1.08 Å and 2 C at 1.38 to 1.40 Å (C–C–C 119 to 121°)", "C3, C5, C6 and C10": "3 C at 1.39 to 1.50 Å", "C4 and C12": "2 O at 1.23 to 1.31 Å (124 to 125° apart) and 1 C at 1.48 to 1.50 Å", "O1": "1 C at 1.27 Å and 1 Co at 2.10 Å (C–O–Co 129°)", "O2": "1 H at 1.03 Å and 1 C at 1.31 Å", "O3": "2 H at 0.98 and 0.99 Å (108° apart) and 1 Co at 2.08 Å", "O4": "2 H at 0.98 Å (107° apart)", "O5 and O6": "1 C at 1.23 to 1.25 Å"}, "lowest_mixture_of_other_formulas": [{"formula": "C", "share_of_atoms": 0.385}, {"formula": "H2O", "space_group": "R-3", "share_of_atoms": 0.323, "formation_energy_eV_per_atom": -1.067, "structure_is_from": "the Materials Project"}, {"formula": "(NH4)2CO3·H2O", "space_group": "Pnma", "share_of_atoms": 0.262, "formation_energy_eV_per_atom": -0.855, "structure_is_from": "OQMD"}, {"formula": "Co3O4", "space_group": "Fd-3m", "share_of_atoms": 0.027, "formation_energy_eV_per_atom": -1.409, "structure_is_from": "the Materials Project"}, {"formula": "Co", "share_of_atoms": 0.004}], "energy_above_that_mixture_meV_per_atom": 161}, "measured": ["Measured at an unlisted temperature: a = 6.892 Å, b = 8.469 Å, c = 11.306 Å, α = 86.96°, β = 88.69° and γ = 85.40° (Zhao et al., Zeitschrift für Kristallographie - New Crystal Structures, 2016; COD 8106822). The relaxed volume is 5.4% smaller. In the measured cell, the relaxed fractional coordinates put every atom but H within 0.09 Å of its measured place, and every H within 0.33 Å. A measured place of H is often rough, above all where it was found with X-rays, which hardly see H and put it too near the atom that it is bonded to."], "notes_on_the_results": {"notes": ["DFT reaches this structure both by itself and after a learned potential has taken the relaxation's first steps. No distortion of lower symmetry was looked for, except any that an order of spins or orbitals brings, so the crystal may be unstable against one.", "The lowest orders that were compared lie within 1 meV per magnetic atom of each other, so in this method the crystal would order only below about 10 K, if at all, unless other pairs of spins couple more strongly.", "Its volume ends 5% smaller than in the measured structure from which it began. The calculation leaves out thermal and zero-point expansion.", "The strongest bonds, judged by their lengths, form chains and separate H₂O groups, and the shortest contact between those is H–O at 1.52 Å. Between atoms other than H it is O–O at 2.55 Å.", "The magnetic order is undecided, since the lowest states are too close to rank with confidence.", "The band gap is direct, at the zone-boundary point k = (0.5, 0.5, 0). Both edges of the gap belong to the minority spin. Here k is in the reciprocal axes of the conventional cell."]}, "run_times": {"relaxation_and_ground_state": ["The learned potential PET-OMat, first guess at the structure, which DFT may not use (65 atoms): 79 s on 4 vCPUs (AMD EPYC).", "r²SCAN+rVV10 single point, 15 runs: from 12 s (65 atoms, 18 k-points, light settings) to 35 s (130 atoms, 10 k-points, spin-polarised, light settings) on 16 vCPUs (AMD EPYC), summing to 6.5 min.", "r²SCAN+rVV10 relaxation, 6 runs (spin-polarised): from 37 s (65 atoms, 18 k-points, 2 steps) to 2.0 min (65 atoms, 18 k-points, 13 steps) on 16 vCPUs (AMD EPYC), summing to 8.7 min.", "r²SCAN+rVV10 single point with band energies, 2 runs (65 atoms, 72 k-points, spin-polarised): 1.9 min (bands at 46 k-points) and 4.2 min (bands at 64 k-points) on 16 vCPUs (AMD EPYC).", "Together these used 5.8 vCPU-hours."]}}